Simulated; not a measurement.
{"material": "amorphous Si₅₆Ca₄₄ oxynitride with 31% N", "nominal_atomic_percent": {"Ca": 18.72, "N": 17.81, "O": 39.65, "Si": 23.82}, "how_its_cells_were_made": "The learned potential PET-MAD-S 1.6 cooled 6 melts of about 101 atoms (starting temperature 3700 to 4200 K) at 82 to 92 K/ps, with its pressure corrected to DFT's, to 45% of their starting temperature, and then to 300 K in a few ps. VASP, in r²SCAN+rVV10 without spin, then relaxed each glass's atoms and volume at 0 K. Springs kept the hot anions from pairing. So fast a quench leaves more disorder than a real glass has, and the composition may really crystallise or unmix.", "cell": "Number 6 of 6. One cell's values scatter about the glass's.", "atoms_in_the_cell": {"Ca": 19, "N": 18, "O": 40, "Si": 24}, "structure": {"method": "A learned potential's quench, last relaxed in r²SCAN+rVV10 by our DFT code.", "cubic_cell_side_angstrom": 10.944, "positions_angstrom": {"Ca": [[4.35, 2.74, 1.78], [10.7, 4.57, 2.93], [10.18, 9.58, 2.14], [6.15, 5.29, 0.84], [1.19, 1.02, 4.53], [2.0, 4.43, 5.79], [3.24, 10.77, 1.83], [1.16, 6.69, 8.41], [6.01, 0.18, 4.06], [3.86, 8.38, 5.55], [10.41, 4.06, 10.63], [7.4, 4.73, 8.37], [8.09, 7.24, 3.17], [5.0, 2.19, 7.82], [0.09, 10.24, 9.65], [8.45, 1.6, 1.61], [3.08, 5.27, 10.68], [5.16, 8.17, 9.14], [0.29, 7.26, 4.7]], "N": [[9.06, 0.45, 8.42], [5.42, 4.49, 6.89], [7.01, 7.13, 10.49], [3.85, 6.91, 3.82], [4.78, 0.18, 9.22], [2.43, 10.09, 10.41], [7.05, 9.05, 7.98], [6.89, 4.82, 4.53], [4.03, 4.06, 4.38], [7.33, 0.17, 10.14], [2.29, 1.42, 8.83], [8.19, 8.67, 1.24], [0.59, 0.38, 6.93], [8.73, 3.0, 3.55], [7.07, 8.75, 5.13], [9.0, 4.04, 6.27], [5.48, 2.19, 5.34], [2.68, 2.14, 6.12]], "O": [[1.67, 9.17, 5.45], [1.76, 5.3, 3.7], [5.71, 7.51, 1.95], [4.93, 5.81, 9.11], [3.43, 1.41, 3.58], [0.98, 5.59, 0.71], [8.72, 2.56, 10.49], [9.11, 8.95, 9.65], [10.41, 0.4, 0.53], [3.18, 8.36, 1.47], [7.79, 6.51, 6.67], [5.54, 9.36, 0.18], [5.28, 0.77, 1.08], [9.35, 5.98, 4.51], [9.28, 9.97, 6.2], [0.44, 3.07, 7.44], [3.08, 6.14, 7.12], [9.34, 1.48, 5.79], [9.76, 4.88, 8.68], [2.84, 7.4, 9.92], [6.45, 3.3, 2.12], [8.19, 10.81, 3.68], [10.62, 7.14, 2.42], [9.65, 8.73, 4.09], [9.79, 6.71, 10.84], [0.61, 8.76, 7.92], [3.9, 5.02, 1.83], [3.97, 3.09, 10.43], [2.91, 10.01, 7.62], [0.31, 5.61, 6.65], [1.01, 0.29, 2.49], [8.07, 5.24, 2.05], [0.16, 3.08, 4.71], [7.07, 2.5, 8.51], [10.8, 2.72, 1.6], [2.04, 1.73, 0.59], [0.77, 8.33, 0.39], [4.47, 9.49, 3.39], [1.55, 3.81, 9.8], [5.37, 7.33, 6.94]], "Si": [[9.77, 0.4, 6.87], [2.48, 2.55, 10.12], [1.54, 1.82, 7.33], [8.05, 1.58, 9.39], [7.54, 4.06, 3.08], [5.69, 0.04, 10.62], [8.24, 5.39, 5.51], [3.37, 5.36, 3.37], [6.6, 8.28, 0.78], [8.02, 10.01, 8.91], [9.5, 2.89, 5.02], [4.29, 8.03, 2.69], [5.57, 3.96, 5.3], [1.4, 9.74, 6.93], [2.4, 8.53, 0.02], [6.94, 8.01, 6.66], [3.16, 10.84, 9.09], [8.57, 7.8, 10.72], [3.84, 2.33, 4.87], [10.35, 4.4, 7.28], [8.5, 9.63, 4.79], [4.64, 5.83, 7.5], [0.12, 6.89, 0.93], [0.56, 1.32, 1.29]]}}, "density": {"method": "The volume that VASP's r²SCAN+rVV10 gave after the learned potential's quench.", "known_error": "It was 4% from the measured density (root mean square) in 45 oxide glasses and dense films.", "g_per_cm3": 2.95}, "thermal_conductivity": {"method": "Calculated by the harmonic theory of Allen and Feldman, in r²SCAN+rVV10 without spin, by our plane-wave PAW DFT code. That relaxed the cell's atoms again at its volume, to 0.003 eV/Å, and found its force constants by perturbation theory, at 500 eV and Γ. They were interpolated to 4×4×4 wavevectors, with the long-ranged forces of the Born charges. A mode's diffusivity sums its couplings to the others by the heat flux, and we gave that sum's delta function a Gaussian's standard deviation of 1.3 meV, which is four spacings of the lower half of the modes. The modes have Bose–Einstein statistics, and the structure is frozen at every temperature. Anharmonicity, the long free paths of sound waves, any electrons' heat and a film's interfaces are left out.", "known_error": "It usually reads low, and it failed its check on films. For about 55 bulk oxide glasses at room temperature, it gave a median 0.8 of the measured value, and 0.65 to 1.1 for eight in ten. About a quarter of those were measured as diffusivities, which we multiplied by our own heat capacities. For 19 oxide and nitride films the median was 0.8 too, but that range was 0.5 to 1.6, and it predicted the changes between one laboratory's films no better than assuming none. In–Zn and In–Ga–Zn oxides read 0.45 to 0.75, and no oxide of Hf or Zr could be checked. Other temperatures are nearly unchecked, and the cold values can be much lower still, as Si₃N₄'s was at 100 K.", "at_300_k_w_per_m_k": 0.914, "along_x_y_and_z_at_300_k_w_per_m_k": [0.929, 0.941, 0.871], "by_temperature_w_per_m_k": {"100 K": 0.458, "150 K": 0.643, "200 K": 0.767, "250 K": 0.852, "300 K": 0.914, "400 K": 0.994, "500 K": 1.04, "600 K": 1.07}}, "dielectric_response": {"method": "Perturbation theory in r²SCAN+rVV10 by our DFT code, on a shifted 2×2×2 mesh, with the ions' part from the harmonic modes at Γ. One soft mode can dominate that part in a cell.", "known_error": "These weren't themselves checked against measurements. In 356 oxide cells both constants were a median 2% above those of a method in VASP, whose static constant erred by about 25% against measured oxides. That one was 1.6 to 1.8 times too high for five of nine films with much La or Zr, and only 0.4 to 0.6 of the four highest measured constants, those of Nb₂O₅, SrTa₂O₆, LaLuO₃ and a bismuth borate.", "electronic_dielectric_constant": 3.15, "static_dielectric_constant": 10.1, "mean_born_charges_e": {"Ca": 2.38, "N": -2.25, "O": -1.94, "Si": 3.03}}, "run_times": ["r²SCAN+rVV10 relaxation, perturbation theory with a field and Allen–Feldman sums in our DFT code (101 atoms): 465 s on 16 vCPUs (AMD EPYC)."]}